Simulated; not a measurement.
{"formula": "EuCo2As2", "space_group": "I4/mmm", "property": "surface energy and work function", "of": {"face": "(1 0 1)", "termination": "half a plane of Eu, with Co at 0.94 Å beneath it as cut"}, "method": {"name": "r²SCAN on a slab", "program": "dft", "known_error": "In our r²SCAN tests on four faces of Fe and Ni, work functions were 0.25 to 1.0 eV too low, and Fe's mean surface energy matched measurement; other magnets' are untested."}, "notes": ["The surface stress is rough: in our test on one face of a metal, it went from 0.8 to 1.9 N/m with the mesh and the thickness.", "The moments are sizes, for each element's outermost atoms, however deep those lie. Each is within a sphere whose radius is about 0.4 of its atom's shortest bond, so a change in that bond at the face changes the value by that alone.", "The cut leaves half of one plane on each side, and a face that ends in a whole plane can have very different values.", "The cut breaks 17.8 Eu–As (3.19 Å), 17.8 Eu–Co (3.29 Å), 8.9 Co–As (2.32 Å) and 8.9 Co–Co (2.84 Å) bonds per nm², for the two new faces together.", "The slab is bare and stoichiometric. A learned potential (PET-OMat) chose its cut and starting positions, from which r²SCAN relaxed it. A reconstruction may have been missed, and no other thickness was tried.", "The remaining notes are on the crystal's structure and ground state.", "r²SCAN puts Eu's filled 4f levels too high, which narrows the gap of a compound of divalent Eu or closes it, and its volume can be 5% too small.", "r²SCAN can give a metal moments that are too large, or that the real one lacks, and can choose the wrong order."], "caution": "Some of these results are doubtful; see the notes after them.", "structure": {"cell": {"a": 4.023, "c": 10.389}, "sites": [["Eu", "2a", 0, 0, 0], ["Co", "4d", 0, 0.5, 0.25], ["As", "4e", 0, 0, 0.3603]], "relaxed_in": "r²SCAN", "starting_structure": "a calculated one from the Materials Project", "slab": {"atoms": 30, "thickness_A": 11.3, "surface_cell": {"a": 4.02, "b": 11.14, "gamma": 90.0}}}, "values": {"surface_energy_J_per_m2": 1.33, "work_function_eV": 3.03, "tensile_surface_stress_averaged_over_directions_N_per_m": 0.0, "outer_atoms_move_out_from_slab_middle_A": {"Eu": -0.17}, "moment_within_spheres_of_topmost_atoms_μB": {"Eu": 6.87, "Co": {"least": 0.73, "greatest": 1.33}}, "their_moment_within_spheres_in_the_crystal_μB": {"Eu": 6.76, "Co": 0.93}}, "ground_state": {"method": "r²SCAN", "program": "dft", "energy_above_hull_meV_per_atom": 0, "magnetic_order": "ferromagnetic"}, "notes_on_the_results": {"notes": ["Those differ slightly, which adds to the error of any difference between the runs, and can by itself fail a check.", "The slab was started in the crystal's magnetic order, and no other was tried, but the spins of some Co atoms near a face turned over.", "Another cut of this face gives 1.15 J/m²."]}, "run_times": {"this_property": ["The learned potential PET-OMat, first guess at the structure, which DFT may not use (5 atoms): 8 s on 4 vCPUs (AMD EPYC).", "The learned potential PET-OMat, screening and relaxations of candidate slabs, 3 runs (at most 96 atoms): from 28 s (1 face) to 93 s (12 faces) on 16 vCPUs, summing to 3.1 min.", "r²SCAN relaxation in a fixed cell, 4 runs (spin-polarised, cell with vacuum): from 32 s (10 atoms, 81 k-points, 8 steps) to 3.1 min (20 atoms, 45 k-points, 8 steps) on 16 vCPUs, summing to 5.5 min.", "r²SCAN single point, 9 runs (spin-polarised): from 23 s (5 atoms, 2,548 k-points) to 1.9 min (30 atoms, 70 k-points, cell with vacuum) on 16 vCPUs (AMD EPYC), summing to 9.9 min.", "r²SCAN single point (5 atoms, 2,450 k-points, spin-polarised): 2.5 min on 4 vCPUs (AMD EPYC).", "r²SCAN relaxation in a fixed cell (30 atoms, 36 k-points, spin-polarised, cell with vacuum, 6 steps): 18 min on 16 vCPUs (AMD EPYC).", "Together these used 9.9 vCPU-hours.", "These runs were for 5 cuts of its faces together."]}}